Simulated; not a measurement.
{"formula": "CsNaCeS3", "space_group": "P2_1/m", "property": "spin–orbit splittings at the band edges", "method": {"name": "r²SCAN with spin–orbit coupling", "program": "dft", "known_error": "In our tests on 11 semiconductors with no atom heavier than tellurium, r²SCAN's split-off energies were typically 5% under the measured ones (in Carrier and Wei, arXiv:cond-mat/0403409), while its gaps are usually too narrow, and its spin splittings have had only one test against measurement (Sakano et al., arXiv:1205.3005)."}, "notes": ["The bands, and so the gap, were made self-consistent with spin–orbit coupling, with no atom moved.", "The crystal has an inversion, which with time reversal keeps every level twofold, so no band's spins are split.", "Coordinates of k are in the reciprocal axes of the conventional cell.", "The remaining notes are on the crystal's structure and ground state.", "r²SCAN leaves the 4f electron of trivalent Ce at the Fermi level, which can make an insulator a metal. A partly filled 4f shell has several states in r²SCAN, and a calculation can end in one that is up to 0.1 eV per atom above the lowest.", "The gap in r²SCAN+rVV10 is typically 20 to 30% too narrow, by our tests."], "caution": "The crystal's structure or ground state is in some doubt; see the notes after the results.", "values": {"r²SCAN_gap_without_the_coupling_eV": 1.34, "r²SCAN_gap_with_the_coupling_eV": 1.25, "valence_top_at": "Γ", "conduction_bottom_at": "near k = (0.5, 0.42, −0.5)", "valence_spin_splitting_meV": 0, "valence_spin_splitting_coefficient_α_eV_Å": 0, "conduction_spin_splitting_meV": 0, "conduction_spin_splitting_coefficient_α_eV_Å": 0}, "structure": {"cell": {"a": 8.949, "b": 4.278, "c": 9.901, "beta": 107.49}, "sites": [["Cs", "2e", 0.2351, 0.25, 0.2668], ["Na", "2e", 0.0689, 0.25, 0.6032], ["Ce", "2e", 0.6807, 0.25, 0.1444], ["S", "2e", 0.1358, 0.25, 0.8829], ["S", "2e", 0.5234, 0.25, 0.8595], ["S", "2e", 0.7681, 0.25, 0.4256]], "relaxed_in": "r²SCAN+rVV10", "starting_structure": "a calculated one from the Alexandria database"}, "ground_state": {"method": "r²SCAN+rVV10", "program": "dft", "energy_above_hull_meV_per_atom": 104, "magnetic_order": "none"}, "notes_on_the_results": {"notes": ["Without the coupling, neither edge is a threefold level that lies clear of the other bands, so no split-off energy is given.", "The remaining notes are on the crystal's structure and ground state.", "Its Ce comes out tetravalent, with no moment, which is doubtful in a compound without N, O, F or Cl: in our tests Ce was trivalent in all 30 such compounds that had a gap and a measured structure, though most of their formulas ask for that. So the real crystal, if it exists, may have moments on Ce, and then a narrower gap or none, whatever the method's usual error."]}, "run_times": {"this_property": ["r²SCAN single point, 2 runs (12 atoms): 10 s (24 k-points) and 32 s (120 k-points) on 4 vCPUs (Intel Xeon).", "r²SCAN single point with band energies (12 atoms, 24 k-points, bands at 84 k-points): 6 s on 16 vCPUs (Intel Xeon).", "r²SCAN single point with band energies (12 atoms, 24 k-points, bands at 5 k-points): 11 s on 4 vCPUs (Intel Xeon).", "r²SCAN+SOC single point with band energies (12 atoms, 24 k-points, with a search for the band edges over many further k-points): 13 s on 16 vCPUs (Intel Xeon).", "Together these used 8.6 vCPU-minutes."]}}